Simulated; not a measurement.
{"formula": "Nb3Te4", "space_group": "P6_3/m", "property": "vacancy", "of": {"defect": "Nb vacancy", "charge": 0}, "method": {"name": "r²SCAN+rVV10 supercell, relaxed in a fixed cell", "program": "dft", "known_error": "In 25 pure metals the vacancy's energy was 0.3 eV from the measured one on average and up to 1.1 eV off; no alloy or metallic compound was checked, and of magnetic compounds only two oxides, whose O vacancies were 0.3 and 0.9 eV too high."}, "notes": ["It is in a supercell of 56 atoms that repeats every 10.7 Å.", "In the compound the chemical potential of Nb is at most its element's, and wherever it is lower, the vacancy costs less by as much.", "The values leave out spin–orbit coupling."], "caution": "The crystal's structure or ground state is in some doubt; see the notes after the results.", "structure": {"cell": {"a": 10.732, "c": 3.65}, "sites": [["Nb", "6h", 0.4889, 0.1019, 0.25], ["Te", "2c", "1/3", "2/3", 0.25], ["Te", "6h", 0.3368, 0.2723, 0.25]], "relaxed_in": "r²SCAN+rVV10", "starting_structure": "a measured one from the Crystallography Open Database"}, "values": {"formation_energy_with_its_atom_put_in_its_element_eV": 1.49, "the_same_with_no_atom_moved_eV": 1.83, "element_as": "bcc Nb (space group Im-3m)", "change_of_net_moment_muB": 0.0}, "ground_state": {"method": "r²SCAN+rVV10", "program": "dft", "energy_above_hull_meV_per_atom": 0, "magnetic_order": "none"}, "notes_on_the_results": {"notes": ["Relaxing moves the nearest atoms: 6 Te by between 0.28 Å inwards and 0.07 Å outwards; 2 Nb by 0.16 Å outwards on average.", "A learned potential (PET-OMat) gave DFT its first guess, and found no other low minimum by pushing the atoms around this vacancy.", "The remaining notes are on the crystal's structure and ground state.", "Learned potentials relaxed some other structures of this formula and put them higher, and DFT didn't calculate them, so one may still be lower."]}, "run_times": {"this_property": ["The learned potential PET-OMat, relaxations of a supercell with a vacancy (55 atoms, 1 defect position): 29 s on 16 vCPUs (AMD EPYC).", "r²SCAN+rVV10 relaxation in a fixed cell, 2 runs (18 k-points): 8.7 min (56 atoms, 4 steps) and 16 min (55 atoms, 6 steps) on 16 vCPUs (AMD EPYC).", "r²SCAN+rVV10 single point, 4 runs: from 10 s (14 atoms, 576 k-points) to 7.4 min (55 atoms, 18 k-points, spin-polarised) on 16 vCPUs (AMD EPYC), summing to 16 min.", "r²SCAN+rVV10 single point (14 atoms, 72 k-points): 26 s on 4 vCPUs (Intel Xeon).", "r²SCAN+rVV10 single point (55 atoms, 144 k-points): 7.6 min on 32 vCPUs (AMD EPYC).", "Together these used 15 vCPU-hours.", "Its runs, timed or not, include those on the perfect crystal, but not any shared ones behind its element's energy."]}}